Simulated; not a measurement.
{"formula": "PbZrO3", "space_group": "Pbam", "property": "a dopant's or impurity's charge states, levels and formation energy", "of": {"defect": "Cd on Zr's site"}, "series": ["Guests on Zr's site in PbZrO3 (Pbam)", "Cd on Zr's site in different crystals"], "results": {"r²SCAN": {"method": {"name": "r²SCAN supercell at one k-point, searched from several starting structures in PBEsol, corrected for its size, and set against HSE06's band edges, with the energies of the states that are stable or nearly so from a larger supercell of 160 atoms", "program": "VASP 6.6.1 for the supercells and the alignment of the band edges, and our DFT code for the host's permittivities, gap in HSE06 and competing phases, with our own scripts for the search, the relaxations and the size correction", "known_error": "As it's run here, against 16 measured levels of s and p elements on a site (12 in Si or Ge), this method was 0.09 eV off on average, or 7% of the gap (34% at worst), where guessing mid-gap is 31% off. That passed our mark. It gave no value for 2 more. The tests of the method as it's run here weren't blind: the calculation, and our rules for which values count, were refined after results on those cases had been seen, though nothing was fitted to them. Localised holes have come out as much as 0.8 eV too deep, which for Zn in Ga₂O₃ was 108% of the measured depth. Formation energies were checked only for 8 interstitial 3d metals in Si, and were 0.43 eV (16%) from measured ones on average, and mostly too low.", "formation_energies": "They are VASP's, all lowered by 0.15 eV, which is our DFT code's difference from it on single points at a charge of −2, each with its own elements. That is because VASP's PAW files here are lighter."}, "values": {"host_band_gap_in_HSE06_eV": 3.85, "stable_charges": null, "transition_levels": [{"charges": "-1/-2", "above_valence_band_eV": null, "below_conduction_band_eV": null}], "formation_energy_with_fermi_level_at_valence_band_top_eV": {"-1": null, "-2": 3.55}, "formation_energy_with_fermi_level_in_mid_gap_eV": -0.31, "growth_for_these_energies": {"favours_the_defect": "most", "chemical_potentials_from_elements_at_0_K_eV": {"Zr": -9.04}, "in_equilibrium_with": ["the phases into which the crystal would decompose, in its place", "O₂ gas at 1000 K and 1 bar", "solid CdO from the Materials Project", "solid ZrO₂ from the Materials Project"]}, "unpaired_electrons": {"-1": 1, "-2": 0}}, "bader_charges": {"method": "Bader's partition of r²SCAN's density in our DFT code, on VASP's structures and spins, in units of e. They are usually much smaller than formal charges.", "by_the_cell's_charge": {"0": {"guest": 1.32, "atom_that_it_replaces": 2.67, "nearest_neighbours": [{"element": "O", "count": 6, "mean_charge": -1.27, "in_the_perfect_crystal": -1.35}]}, "−2": {"guest": 1.31, "atom_that_it_replaces": 2.67, "nearest_neighbours": [{"element": "O", "count": 6, "mean_charge": -1.3, "in_the_perfect_crystal": -1.35}]}}}, "second_code": {"method": "Our DFT code repeated the stable states in r²SCAN as single points on VASP's structures and spins, with its own PAW files and its own energies of the elements. It then searched each for a lower electronic state, with the spin free and the atoms held. The structures, the band edges, any change in a larger supercell and any hydrogen-like estimate are taken from the first calculation, so those aren't checked.", "formation_energy_from_the_elements_in_mid_gap": {"VASP_eV": 7.47, "dft_eV": 7.32, "difference_as_percent": -2.0}, "search_by_charge": {"0": "It found no state more than 0.05 eV lower.", "−2": "It found no state more than 0.05 eV lower."}}}, "HSE06": {"method": {"name": "HSE06 supercell at one k-point, with the atoms relaxed from where r²SCAN left them after a search in PBEsol, and also from where the other hybrid did, and corrected for its size, with r²SCAN's changes of energy in a larger supercell of 160 atoms", "program": "Our DFT code, after the semilocal runs in VASP 6.6.1, with our own scripts for the search, the relaxations and the size correction", "known_error": "As it's run here, against 18 measured levels of s and p elements on a site (13 in Si or Ge), this method was 0.08 eV off on average, or 9% of the gap (36% at worst), and mostly too high, where guessing mid-gap is 32% off. That passed our mark. The tests of the method as it's run here weren't blind: the calculation, and our rules for which values count, were refined after results on those cases had been seen, though nothing was fitted to them. It usually binds a localised hole less deeply than the study in r²SCAN does."}, "values": {"host_band_gap_eV": 3.93, "stable_charges": [0, -2], "further_charges_may_be_stable": true, "transition_levels": [{"charges": "0/-2", "above_valence_band_eV": 0.66, "below_conduction_band_eV": 3.26}]}}, "DD-RSH-CAM": {"method": {"name": "DD-RSH-CAM supercell at one k-point, with the atoms relaxed from where r²SCAN left them after a search in PBEsol, and also from where the other hybrid did, and corrected for its size, with r²SCAN's changes of energy in a larger supercell of 160 atoms", "program": "Our DFT code, after the semilocal runs in VASP 6.6.1, with our own scripts for the search, the relaxations and the size correction", "known_error": "As it's run here, against 16 measured levels of s and p elements on a site (13 in Si or Ge), this method was 0.10 eV off on average, or 10% of the gap (42% at worst), and mostly too high, where guessing mid-gap is 31% off. That passed our mark. It gave no value for 2 more. The tests of the method as it's run here weren't blind: the calculation, and our rules for which values count, were refined after results on those cases had been seen, though nothing was fitted to them. Localised holes have come out over 1 eV too deep, which for Li in MgO is over 150% of the measured depth."}, "values": {"host_band_gap_eV": 4.42, "stable_charges": [0, -2], "further_charges_may_be_stable": true, "transition_levels": [{"charges": "0/-2", "above_valence_band_eV": 0.94, "below_conduction_band_eV": 3.48}]}}}, "formation_energy_from_the_elements_in_mid_gap": {"about": "The guest comes from its element at 0 K, and any atom that it replaces returns to its own, so no compound limits their chemical potentials. The Fermi level is in the middle of HSE06's gap, and each method has its own lowest charge there. The elements have r²SCAN's structures and magnetic orders in each method, but for weak moments and moves worth under 0.05 eV, and any change that r²SCAN found in a larger supercell is added in each. Unless it's noted otherwise, the r²SCAN and rev-vdW-DF2 values are VASP's, shifted by our DFT code's difference from it on single points in r²SCAN. The HSE06 value comes from the same code and supercells as its levels, with no dispersion forces. The rev-vdW-DF2 value comes from single points in VASP on r²SCAN's structures and spins, at each charge within 0.5 eV of the lowest in r²SCAN. HSE06's and rev-vdW-DF2's formation energies haven't been checked against measurements. HSE06's value rests on elemental Zr, and a hybrid is poorly suited to a metal with partly filled d bands.", "r²SCAN": {"program": "VASP, shifted towards our DFT code", "charge": -2, "energy_eV": 7.32}, "HSE06": {"program": "our DFT code", "charge": -2, "energy_eV": 7.43, "by_charge_with_fermi_level_at_valence_band_top_eV": {"0": 10.03, "−2": 11.35}}, "rev-vdW-DF2": {"program": "VASP, shifted towards our DFT code", "charge": -2, "energy_eV": 7.08}, "agreement": {"on_the_sign": "they agree", "spread_as_percent_of_the_mean_size": 5}}, "explaining_quantities": {"about": "These are for the first supercell, and the charges that came out stable, except those whose energy is only an estimate. Each functional relaxes from the last one's structure, and stops once it's predicted to gain under 8 meV more (16 in r²SCAN, after its first step), so distances may be a few hundredths of an Å off its own minimum, or still the last one's. One k-point can split bonds that should be equal, by as much as 6% for a soft centre in a narrow gap, and so a splitting of that size doesn't show a real distortion. A guest's move off its site may be false too. Orbitals are Kohn–Sham ones at the supercell's one k-point, which misses the band edges, and count from that functional's own valence-band top with no correction for the cell's charge, so they aren't transition levels. The nearest atoms needn't all be bonded.", "host_band_edges_on_r²SCAN's_structure_with_the_mean_potentials_aligned": {"r²SCAN": {"valence_band_top_eV": 0.0, "conduction_band_bottom_eV": 3.27}, "HSE06": {"valence_band_top_eV": -0.44, "conduction_band_bottom_eV": 3.41}}, "host_static_permittivity_in_r²SCAN_principal_values": [45.6, 101.4, 156.6], "r²SCAN": {"moments_and_shares": "within VASP's atomic spheres", "nearest_atoms_of_the_replaced_atom_Å": {"O": [2.05, 2.06, 2.1, 2.11, 2.16]}, "by_charge": {"0": {"is_settled": false, "nearest_atoms_Å": {"O": [2.2, 2.24, 2.28, 2.29, 2.35, 2.47]}, "guest_off_its_site_Å": 0.17, "largest_move_of_a_host_atom_Å": 0.84, "the_cell's_moment_μB": 0, "highest_filled_orbital": {"eV": -0.08, "percent_on_the_guest": 0}, "lowest_empty_orbital": {"eV": 1.49, "percent_on_the_guest": 0}}, "-2": {"is_settled": false, "nearest_atoms_Å": {"O": [2.19, 2.23, 2.32, 2.34, 2.39]}, "guest_off_its_site_Å": 0.12, "largest_move_of_a_host_atom_Å": 0.36, "the_cell's_moment_μB": 0, "highest_filled_orbital": {"eV": -0.13, "percent_on_the_guest": 1}, "lowest_empty_orbital": {"eV": 3.83, "percent_on_the_guest": 2}}}}, "HSE06": {"moments_and_shares": "Hirshfeld's and Voronoi's, in our DFT code", "nearest_atoms_of_the_replaced_atom_Å": {"O": [2.03, 2.05, 2.09, 2.11, 2.16, 2.22]}, "by_charge": {"0": {"nearest_atoms_Å": {"O": [2.24, 2.27, 2.29, 2.36, 2.51]}, "guest_off_its_site_Å": 0.18, "largest_move_of_a_host_atom_Å": 0.89, "the_cell's_moment_μB": 0, "highest_filled_orbital": {"eV": -0.14, "percent_on_the_guest": 0}, "lowest_empty_orbital": {"eV": 2.36, "percent_on_the_guest": 1}}, "-2": {"nearest_atoms_Å": {"O": [2.19, 2.19, 2.23, 2.32, 2.36, 2.42]}, "guest_off_its_site_Å": 0.13, "the_cell's_moment_μB": 0, "highest_filled_orbital": {"eV": -0.21, "percent_on_the_guest": 0}, "lowest_empty_orbital": {"eV": 4.5, "percent_on_the_guest": 2}}}}, "DD-RSH-CAM": {"moments_and_shares": "Hirshfeld's and Voronoi's, in our DFT code", "nearest_atoms_of_the_replaced_atom_Å": {"O": [2.01, 2.05, 2.09, 2.1, 2.13, 2.25]}, "by_charge": {"0": {"nearest_atoms_Å": {"O": [2.22, 2.23, 2.27, 2.27, 2.36, 2.58]}, "guest_off_its_site_Å": 0.21, "largest_move_of_a_host_atom_Å": 0.94, "the_cell's_moment_μB": 0, "highest_filled_orbital": {"eV": -0.22, "percent_on_the_guest": 0}, "lowest_empty_orbital": {"eV": 3.14, "percent_on_the_guest": 1}}, "-2": {"nearest_atoms_Å": {"O": [2.17, 2.18, 2.22, 2.33, 2.37, 2.44]}, "guest_off_its_site_Å": 0.15, "largest_move_of_a_host_atom_Å": 0.45, "the_cell's_moment_μB": 0, "highest_filled_orbital": {"eV": -0.3, "percent_on_the_guest": 0}, "lowest_empty_orbital": {"eV": 5.01, "percent_on_the_guest": 3}}}}}, "structure": {"host": {"relaxed_in": "r²SCAN", "relaxed_by": "our DFT code", "cell": {"a": 5.916, "b": 11.826, "c": 8.22}, "sites": [["Pb", "4g", 0.2027, 0.1301, 0], ["Pb", "4h", 0.1936, 0.1242, 0.5], ["Zr", "8i", 0.2397, 0.3762, 0.2504], ["O", "4e", 0, 0, 0.2963], ["O", "4f", 0, 0.5, 0.2687], ["O", "4g", 0.1987, 0.9032, 0], ["O", "4h", 0.2235, 0.8446, 0.5], ["O", "8i", 0.0328, 0.2382, 0.2205]], "starting_structure": "a measured one from the Crystallography Open Database"}, "defect_in_r²SCAN": {"supercell_vectors_Å": [[-5.916, 0.0, 8.22], [5.916, 0.0, 8.22], [0.0, 11.826, 0.0]], "the_16_nearest_atoms_from_the_guest_by_charge_Å": {"0, not settled": [["O", -1.08, -1.92, -0.17], ["O", 0.49, 0.31, -2.16], ["O", 0.44, -0.53, 2.17], ["O", -0.98, 1.96, 0.68], ["O", 1.79, 1.46, 0.46], ["O", 1.97, -1.47, -0.19], ["Pb", 2.74, -0.25, 1.86], ["Pb", 0.69, 2.88, 1.74], ["Pb", 2.78, -0.18, -2.04], ["Pb", -0.08, -2.92, 1.9], ["Pb", 0.43, 2.86, -2.09], ["Pb", -0.07, -2.93, -2.06], ["Pb", -3.0, -0.19, -2.02], ["Pb", -3.06, -0.04, 2.17], ["Zr", -2.73, 2.91, 0.02], ["Zr", 0.09, -0.06, 4.1]], "-2, not settled": [["O", -1.09, -1.9, -0.08], ["O", -1.36, 1.65, 0.52], ["O", 0.53, 0.46, -2.12], ["O", 0.38, -0.47, 2.24], ["O", 1.67, 1.56, 0.51], ["O", 1.98, -1.33, -0.14], ["Pb", 2.67, -0.06, 1.92], ["Pb", 2.78, -0.08, -1.97], ["Pb", 0.3, 2.78, 1.98], ["Pb", -0.16, -2.86, 1.92], ["Pb", 0.4, 2.91, -1.96], ["Pb", -0.12, -2.93, -1.98], ["Pb", -3.09, -0.08, -2.01], ["Pb", -3.06, 0.09, 2.06], ["Zr", 0.1, -0.01, -4.07], ["Zr", -2.8, 2.98, 0.09]]}}}, "notes": {"on all the methods": ["The perfect crystal gains by a distortion that a defect or a carrier set off in another calculation, so it is probably unstable at 0 K. These numbers count from the undistorted form, and a state whose cell has taken up that distortion comes out too low.", "Charges from 0 to −2 were calculated, in a supercell of 80 atoms whose images lie 10.1 Å apart. There, at one mean-value k-point, away from Γ, VASP relaxed 56 defect structures with PBEsol, and then, with r²SCAN, the best at each charge that the defect held. A relaxation stops, often at its first step in the second functional, once it is predicted to gain under 4 meV more in the first or 8 meV in the second (16 after its first step), and that gain is counted. One that runs out of steps may have up to 50 meV left. The size correction (after Kumagai and Oba) uses a static permittivity of 46 to 157 by axis. Of the structures in PBEsol, 28 began from random distortions, at charges of 0, −1 and −2, and ten of these came to no usable end. Where PBEsol left other forms near the best there, the lowest few were relaxed in r²SCAN too. That stage found no clearly lower state that is counted.", "No run was made at a positive charge, since the search stops where PBEsol shows no level of the defect's own for more holes, so such a state isn't ruled out.", "This Cd has no valence electron left to give once the defect's charge is −2, so at 0 the further holes are on the host's atoms.", "Only the nearest neighbours are listed, so longer bonds may be left out.", "Every value leaves out spin–orbit coupling, which in r²SCAN narrows the host's gap by 0.29 eV (9%).", "The host was relaxed with its symmetry kept. On a coarser k-mesh that both codes took, VASP's gap with the supercell's PAW files differs from our DFT code's in HSE06 by +0.016 eV (+0.4%), and in DD-RSH-CAM by +0.048 eV (+1.1%). The conduction-band bottom is set by our DFT code's gap, so depths below it from VASP's cells would change by as much against VASP's own.", "DD-RSH-CAM's share of exact exchange comes from the electronic permittivity in r²SCAN, and wasn't made self-consistent. Fitted to the screening in the random-phase approximation on r²SCAN's bands, its inverse range is 1.36 Å⁻¹.", "The search can still miss a lower structure. In 91 settled defects of a random sample, twelve further random starting structures at each charge that they held lowered the least energy at some Fermi level by over 0.1 eV in 11, in r²SCAN's first supercell. The median of those falls was 0.4 eV (17% of the gap), and the largest 1.9 eV. Counting unstable charges too, 27 of 424 states fell by over 0.1 eV. This record's values include no such further random structures.", "To scale any error here, 0.1 eV is 2.6% of this crystal's gap in HSE06. The tests and other runs of ours that the methods' notes cite mostly used earlier builds of the programs."], "on r²SCAN": ["Aligned by the mean electrostatic potential, HSE06's valence-band top lies 0.45 eV below r²SCAN's, and its conduction-band bottom 0.14 eV above r²SCAN's, whose gap is 3.27 eV with the supercell's settings. Unless it is said below, a deep level stays put while those edges move, so its depth changes by that edge's shift.", "With r²SCAN, VASP also relaxed the states that are stable or nearly so in a larger supercell, of 160 atoms whose images lie 14.4 Å apart, and corrected them likewise. That changed their energies by −0.06 eV at 0, −0.07 eV at −1, −0.04 eV at −1 with the hole trapped, −0.07 eV at −1 with the hole trapped in another way and −0.08 eV at −2. The results include those changes, while the structures and the relaxation that follows a capture are the first cell's. Any other charge takes the change of the nearest one that was repeated without a trapped carrier. Counting from the valence-band top, the first cell alone gave (0/−2) at 0.71 eV. Not all of that is settled.", "It isn't clear whether one of its orbitals shifts with a band edge from r²SCAN to HSE06, which leaves its donor level and its acceptor level unsettled.", "These energies put the crystal 34 meV per atom above its competing phases of other formulas, so it is taken as level with them, which narrows the chemical potentials' range or fixes them.", "The following capture's numbers are only for information, and aren't settled, since the energy of one of its two charges isn't. At a charge of −1 the defect can capture an electron from the conduction-band bottom, which frees 3.37 eV. The atoms then move, by 3.5 amu^½ Å in mass-weighted distance, and give 0.95 eV to phonons, so the emission peaks at 2.42 eV. Of that relaxation, 0.31 eV is the correction for the cell's size, mostly for the ions' polarisation beyond it. The motion and its forces are only those within the cell. By the forces that set off that motion, the phonons' mean energy is 51 meV, and so the Huang–Rhys factor is 19. That makes the band 0.52 eV wide at half its height in the cold, and 0.60 eV at 300 K. The two states' parabolas cross 1.5 eV up, which is the classical barrier to capture without light. Any error in HSE06's gap passes into these energies. This capture is at the level (−1/−2), 0.48 eV above the valence-band top and 3.37 eV below the conduction-band bottom. That isn't among the levels above, since the state at a charge of −1 misses being stable by 0.22 eV where it comes nearest. In that state the hole traps itself. 31% of its orbital is on one Pb, with 44% in all on three O nearby. The Pb's 3 bonds to O, of 2.35 to 2.52 Å, shorten by between 0.10 and 0.13 Å.", "The charge −1 misses being stable by 0.22 eV. But its hole is taken to move with the valence-band top from r²SCAN to HSE06, which adds 0.45 eV, while those at 0 aren't, with much the same bonds to the guest. So it may be stable, and its energy and levels aren't settled. Whether a charge more positive than −1 is stable isn't known, since that turns on an energy that this method can't give.", "These numbers aren't settled, and are only for information. The charges that came out stable are 0 and −2. With the Fermi level at the valence-band top, the formation energy came out at 2.14 eV at a charge of 0 and 3.07 eV at −1. A localised carrier's energy is from an orbital of the distorted cell without it, and moves with its band edge from r²SCAN to HSE06. Counted from the valence-band top, the runs put the level (0/−2) at 0.70 eV.", "O₂ is taken as no richer than at 1000 K and 1 bar, and all else is at 0 K. With the Fermi level less than 2.08 eV below the conduction-band bottom its energy is below zero, so it would form until it had pushed the Fermi level back.", "In such a compound of Pb, HSE06's gap may be too wide as well as too narrow, and the levels' depths err with it. The edges' error also passes into the formation energies of charged states, and of those with a shallow or localised carrier.", "The chemical potentials rest on energies at 0 K in r²SCAN, by our DFT code, of the elements, the host and any competing phases, each relaxed within its symmetry and searched for lower magnetic states in small cells. Those phases were picked from lists of known and predicted crystals by earlier calculations and learned potentials' estimates, so one may have been missed. Unmeasured cells that seem to be only the host with a little of the guest weren't counted.", "Between the charges 0 and −2 this Cd's Bader charge changes by only 0.01 e, so the carriers that make that difference probably lie mostly on the host's atoms."], "on HSE06": ["Our DFT code then relaxed the perfect cell and six of the defect's structures in HSE06, on the same lattice. The perfect cell's atoms moved by up to 0.05 Å, which gained 0.08 eV, and the defect's structures were given the same moves beforehand. The valence-band top and the gap of 3.92 eV are HSE06's by our DFT code for the crystal's own cell, whose atoms were relaxed likewise, but on a k-mesh and with its symmetry kept. That widened the gap by 0.07 eV.", "At each structure's end our DFT code searched for a lower electronic state, with the net spin free. The atoms were held in that search, so it can miss a state that is lower only once they have moved. For the states that count it found none more than 0.03 eV lower.", "At a charge of −1 the defect was also relaxed from the structure and spin that it has in DD-RSH-CAM, which gave no clearly lower state that it holds tightly. At a charge of −2 the defect was also relaxed from the structure and spin that it has in DD-RSH-CAM, which gave no clearly lower state that it holds tightly.", "With r²SCAN, VASP also relaxed the states that are stable or nearly so in a larger supercell, of 160 atoms whose images lie 14.4 Å apart, and corrected them likewise. That changed their energies by −0.06 eV at 0, −0.07 eV at −1 and −0.08 eV at −2. HSE06 wasn't run in that cell, and its energies at those charges are given the same changes. Any other charge takes the change of the nearest one that was repeated without a trapped carrier. Where its own hole is spread and not trapped, that state takes the change of the one without it.", "As the Fermi level rises through the gap, the defect's charge goes from 0 to −2. (0/−2) lies 0.66 eV above the valence-band top and 3.26 eV below the conduction-band bottom. It takes more than one electron at once (negative U), and there the charge −1 lies 0.38 eV higher. No positive state was found to be stable in the gap.", "Counting from the valence-band top, the study from r²SCAN's energies, in HSE06's gap of 3.85 eV on r²SCAN's structure, has (0/−2) at 0.70 eV. Not all of that study's levels are settled.", "At a charge of −2, it has 6 O at 2.19 to 2.42 Å, where Zr had 6 O at 2.03 to 2.23 Å.", "The defect's own relaxation in HSE06 gained 0.06 eV at 0, 0.03 eV at −1 and 0.03 eV at −2.", "The following capture's numbers are only for information, and aren't settled, since one of its two states isn't counted as stable. At a charge of 0 the defect can capture an electron from the conduction-band bottom, which frees 2.88 eV. Of that relaxation, 0.25 eV is the correction for the cell's size, mostly for the ions' polarisation beyond it. The motion and its forces are only those within the cell. By the forces that set off that motion, the phonons' mean energy is 53 meV, and so the Huang–Rhys factor is 28. That makes the band 0.65 eV wide at half its height in the cold, and 0.75 eV at 300 K. The two states' parabolas cross 0.35 eV up, which is the classical barrier to capture without light. Any error in HSE06's gap passes into these energies. This capture is at the level (0/−1), 1.04 eV above the valence-band top and 2.88 eV below the conduction-band bottom. That isn't among the levels above, since the state at a charge of −1 misses being stable by 0.38 eV where it comes nearest. In that state, with one unpaired electron and 79% of the atoms' spin on one Pb and three O, it has 6 O at 2.16 to 2.44 Å, where Zr had 6 O at 2.03 to 2.23 Å.", "In such a compound of Pb, HSE06's gap may be too wide as well as too narrow, and the levels' depths err with it."], "on DD-RSH-CAM": ["Our DFT code then relaxed the perfect cell and six of the defect's structures in DD-RSH-CAM, on the same lattice. The perfect cell's atoms moved by up to 0.17 Å, which gained 0.35 eV, and the defect's structures were given the same moves beforehand. The valence-band top and the gap of 4.42 eV are DD-RSH-CAM's by our DFT code for the crystal's own cell, whose atoms were relaxed likewise, but on a k-mesh and with its symmetry kept. That widened the gap by 0.08 eV. DD-RSH-CAM's share of exact exchange falls from 100% at short range to 18% at long range, which is the inverse of the crystal's electronic permittivity, and is half way between at 0.4 Å. Where a band edge is made of d levels whose shell isn't full, DD-RSH-CAM's gap can be far too wide: by 1 to 3 eV in the monoxides from MnO to NiO (Liu et al., 2020, J. Phys.: Condens. Matter 32, 015502). In our tests it is 0.7 eV too wide in TiO₂, whose shell is empty, and in LiCoO₂, whose cobalt has no moment, it is 6.5 eV where HSE06 gives 4.2.", "At each structure's end our DFT code searched for a lower electronic state, with the net spin free. The atoms were held in that search, so it can miss a state that is lower only once they have moved. For the states that count it found none more than 0.03 eV lower.", "At a charge of −1 the defect was also relaxed from the structure and spin that it has in HSE06, which gave no clearly lower state that it holds tightly. At a charge of −2 the defect was also relaxed from the structure and spin that it has in HSE06, which gave no clearly lower state that it holds tightly.", "With r²SCAN, VASP also relaxed the states that are stable or nearly so in a larger supercell, of 160 atoms whose images lie 14.4 Å apart, and corrected them likewise. That changed their energies by −0.06 eV at 0, −0.07 eV at −1 and −0.08 eV at −2. DD-RSH-CAM wasn't run in that cell, and its energies at those charges are given the same changes. Any other charge takes the change of the nearest one that was repeated without a trapped carrier. Where its own hole is spread and not trapped, that state takes the change of the one without it.", "As the Fermi level rises through the gap, the defect's charge goes from 0 to −2. (0/−2) lies 0.94 eV above the valence-band top and 3.48 eV below the conduction-band bottom. It takes more than one electron at once (negative U), and there the charge −1 lies 0.37 eV higher. No positive state was found to be stable in the gap.", "Counting from the valence-band top, the study from r²SCAN's energies, in HSE06's gap of 3.9 eV, has (0/−2) at 0.70 eV. That puts (0/−2) 3.15 eV below HSE06's conduction-band bottom. Not all of that study's levels are settled.", "At a charge of −2, it has 6 O at 2.17 to 2.44 Å, where Zr had 6 O at 2.01 to 2.26 Å. At a charge of 0, it has 6 O at 2.22 to 2.58 Å, where Zr had 6 O at 2.01 to 2.26 Å, and one O atom has moved 0.9 Å off its site.", "The defect's own relaxation in DD-RSH-CAM gained 0.29 eV at 0, 0.22 eV at −1 and 0.20 eV at −2.", "The following capture's numbers are only for information, and aren't settled, since one of its two states isn't counted as stable. At a charge of 0 the defect can capture an electron from the conduction-band bottom, which frees 3.12 eV. The atoms then move, by 11.2 amu^½ Å in mass-weighted distance, and give 1.72 eV to phonons, so the emission peaks at 1.39 eV. Of that relaxation, 0.26 eV is the correction for the cell's size, mostly for the ions' polarisation beyond it. The motion and its forces are only those within the cell. By the forces that set off that motion, the phonons' mean energy is 53 meV, and so the Huang–Rhys factor is 33. That makes the band 0.71 eV wide at half its height in the cold, and 0.81 eV at 300 K. The two states' parabolas cross 0.28 eV up, which is the classical barrier to capture without light. Any error in DD-RSH-CAM's gap passes into these energies. This capture is at the level (0/−1), 1.31 eV above the valence-band top and 3.12 eV below the conduction-band bottom. That isn't among the levels above, since the state at a charge of −1 misses being stable by 0.37 eV where it comes nearest. In that state, with one unpaired electron and 80% of the atoms' spin on two O and one Pb, it has 6 O at 2.16 to 2.46 Å, where Zr had 6 O at 2.01 to 2.26 Å."]}, "run_times": ["HSE06 single point, with a search for lower states, in our DFT code (80 atoms): 17 s on one H100.", "HSE06 relaxation, with a search for lower states, in our DFT code (80 atoms): 17 s on one H200.", "HSE06 band edges of the host in our DFT code (40 atoms): 43 s on 16 vCPUs (AMD EPYC).", "HSE06 relaxation of the host's own cell in our DFT code (40 atoms): 519 s on 8 vCPUs (Intel Xeon).", "HSE06 band edges of the host in our DFT code (40 atoms): 272 s on 8 vCPUs (Intel Xeon).", "HSE06 relaxation, with a search for lower states, in our DFT code, 6 runs (80 atoms): 723 to 3,483 s each on 8 vCPUs (AMD EPYC, Intel Xeon).", "DD-RSH-CAM single point, with a search for lower states, in our DFT code, 2 runs (80 atoms): 781 to 790 s each on 8 vCPUs (AMD EPYC).", "DD-RSH-CAM relaxation, with a search for lower states, in our DFT code, 8 runs (80 atoms): 965 to 9,080 s each on 8 vCPUs (AMD EPYC, Intel Xeon).", "DD-RSH-CAM band edges of the host in our DFT code (40 atoms): 105 s on 16 vCPUs (AMD EPYC).", "DD-RSH-CAM relaxation of the host's own cell in our DFT code (40 atoms): 431 s on 8 vCPUs (AMD EPYC).", "DD-RSH-CAM band edges of the host in our DFT code (40 atoms): 444 s on 8 vCPUs (Intel Xeon).", "HSE06 single point, with a search for lower states, in our DFT code (80 atoms): 1,370 s on 8 vCPUs (Intel Xeon).", "HSE06 single point of a reference in our DFT code, 2 runs (2 atoms): 36 to 41 s each on 8 vCPUs (AMD EPYC).", "r²SCAN single point, with a search for lower states, in our DFT code, 3 runs (80 atoms): 80 to 220 s each on 8 vCPUs (AMD EPYC, Intel Xeon).", "r²SCAN single point of a reference in our DFT code, 2 runs (2 atoms): 3 to 8 s each on 8 vCPUs (AMD EPYC)."]}